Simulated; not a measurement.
{"series": "Zn adatoms at steps of Ti", "what_changes": "the step", "about": "These values are gathered from the members' own records, and the series may have further members that aren't given here. A pair of members is compared in the methods that have both. The methods disagree on it if two put it in opposite orders, each by more than any stated margin, and it's otherwise too close to tell if one is within that margin. Signs are counted likewise. A percentage is null where the mean size is within the margin. Agreement between methods doesn't show that they're right.", "quantities": [{"quantity": "barrier for hopping along the step's foot, in eV", "methods_and_checks": ["Plane-wave PAW in the DFT code. Sites and paths were searched on a learned potential that was corrected to each member's first method, and were converged in every semilocal one, while any hybrid's values are single points. The steps lie only four to six rows apart, and wider terraces weren't tried. That, the slab's thinness and its k-mesh can each move a small value by a large part of itself. A barrier for hopping is the highest saddle on the lowest route that was found from the adatom's lowest site to a copy of it, less that site's energy. Against 5 measured barriers along steps, r²SCAN+rVV10's median error is 35% (0.27 eV), and against 10 measured Ehrlich–Schwoebel barriers it is 0.15 eV (120% of their mean size), with 0.68 eV the worst. PBEsol's are 39% and 136%, and RPBE's 30% and 98%. Always guessing the median measured value would err by 18% and 0.05 eV (44%), so both miss our marks. It was noticed afterwards that one measured descent probably counts from a trap at the step's brink. Counted so, r²SCAN+rVV10's median error falls to 0.10 eV (85%), which still misses. Real steps have kinks, at which descent can be easier."], "members": [{"member": "a B step (with a triangular microfacet) of Ti(0001)", "note": "Its own record lists a doubt.", "PBEsol": 0.214, "r²SCAN+rVV10": 0.407, "RPBE": 0.298}, {"member": "an A step (with a square microfacet) of Ti(0001)", "note": "Its own record lists a doubt.", "PBEsol": 0.308, "r²SCAN+rVV10": 0.315, "RPBE": 0.246}], "agreement": {"margin": 0.02, "all methods": {"on_each_member's_sign": {"agree": 2, "disagree": 0}, "on_each_pair's_order": {"agree": 0, "disagree": 1}}, "r²SCAN+rVV10 against PBEsol": {"on_each_member's_sign": {"agree": 2, "disagree": 0}, "on_each_pair's_order": {"agree": 0, "disagree": 1}, "mean_difference": 0.1, "mean_absolute_difference_as_percent_of_the_mean_size": 38.3, "mean_absolute_difference_in_changes_between_members_as_percent_of_their_mean_size": 197.9}, "RPBE against PBEsol": {"on_each_member's_sign": {"agree": 2, "disagree": 0}, "on_each_pair's_order": {"agree": 0, "disagree": 1}, "mean_difference": 0.011, "mean_absolute_difference_as_percent_of_the_mean_size": 28.0, "mean_absolute_difference_in_changes_between_members_as_percent_of_their_mean_size": 155.3}}}, {"quantity": "Ehrlich–Schwoebel barrier, by a hop, in eV", "methods_and_checks": ["Plane-wave PAW in the DFT code. Sites and paths were searched on a learned potential that was corrected to each member's first method, and were converged in every semilocal one, while any hybrid's values are single points. The steps lie only four to six rows apart, and wider terraces weren't tried. That, the slab's thinness and its k-mesh can each move a small value by a large part of itself. An Ehrlich–Schwoebel barrier is the descent's saddle less that of the terrace's hop. Against 5 measured barriers along steps, r²SCAN+rVV10's median error is 35% (0.27 eV), and against 10 measured Ehrlich–Schwoebel barriers it is 0.15 eV (120% of their mean size), with 0.68 eV the worst. PBEsol's are 39% and 136%, and RPBE's 30% and 98%. Always guessing the median measured value would err by 18% and 0.05 eV (44%), so both miss our marks. It was noticed afterwards that one measured descent probably counts from a trap at the step's brink. Counted so, r²SCAN+rVV10's median error falls to 0.10 eV (85%), which still misses. Real steps have kinks, at which descent can be easier."], "members": [{"member": "a B step (with a triangular microfacet) of Ti(0001)", "note": "Its own record lists a doubt.", "PBEsol": 0.666, "RPBE": 0.412}, {"member": "an A step (with a square microfacet) of Ti(0001)", "note": "Its own record lists a doubt.", "PBEsol": 0.738, "r²SCAN+rVV10": 0.611, "RPBE": 0.443}], "agreement": {"margin": 0.02, "all methods": {"on_each_member's_sign": {"agree": 2, "disagree": 0}, "on_each_pair's_order": {"agree": 1, "disagree": 0}}, "RPBE against PBEsol": {"on_each_member's_sign": {"agree": 2, "disagree": 0}, "on_each_pair's_order": {"agree": 1, "disagree": 0}, "mean_difference": -0.275, "mean_absolute_difference_as_percent_of_the_mean_size": 39.1, "mean_absolute_difference_in_changes_between_members_as_percent_of_their_mean_size": 56.9}}}, {"quantity": "Ehrlich–Schwoebel barrier, by exchange, in eV", "methods_and_checks": ["Plane-wave PAW in the DFT code. Sites and paths were searched on a learned potential that was corrected to each member's first method, and were converged in every semilocal one, while any hybrid's values are single points. The steps lie only four to six rows apart, and wider terraces weren't tried. That, the slab's thinness and its k-mesh can each move a small value by a large part of itself. An Ehrlich–Schwoebel barrier is the descent's saddle less that of the terrace's hop. Against 5 measured barriers along steps, r²SCAN+rVV10's median error is 35% (0.27 eV), and against 10 measured Ehrlich–Schwoebel barriers it is 0.15 eV (120% of their mean size), with 0.68 eV the worst. PBEsol's are 39% and 136%, and RPBE's 30% and 98%. Always guessing the median measured value would err by 18% and 0.05 eV (44%), so both miss our marks. It was noticed afterwards that one measured descent probably counts from a trap at the step's brink. Counted so, r²SCAN+rVV10's median error falls to 0.10 eV (85%), which still misses. Real steps have kinks, at which descent can be easier."], "members": [{"member": "a B step (with a triangular microfacet) of Ti(0001)", "note": "Its own record lists a doubt.", "PBEsol": 0.21, "RPBE": 0.291}, {"member": "an A step (with a square microfacet) of Ti(0001)", "note": "Its own record lists a doubt.", "PBEsol": 0.322, "r²SCAN+rVV10": 0.163, "RPBE": 0.428}], "agreement": {"margin": 0.02, "all methods": {"on_each_member's_sign": {"agree": 2, "disagree": 0}, "on_each_pair's_order": {"agree": 1, "disagree": 0}}, "RPBE against PBEsol": {"on_each_member's_sign": {"agree": 2, "disagree": 0}, "on_each_pair's_order": {"agree": 1, "disagree": 0}, "mean_difference": 0.0935, "mean_absolute_difference_as_percent_of_the_mean_size": 35.2, "mean_absolute_difference_in_changes_between_members_as_percent_of_their_mean_size": 22.3}}}, {"quantity": "energy at the step's foot, from the terrace, in eV", "methods_and_checks": ["Plane-wave PAW in the DFT code. Sites and paths were searched on a learned potential that was corrected to each member's first method, and were converged in every semilocal one, while any hybrid's values are single points. The steps lie only four to six rows apart, and wider terraces weren't tried. That, the slab's thinness and its k-mesh can each move a small value by a large part of itself. It is negative where the step's foot binds the adatom more strongly than the terrace does. It wasn't checked against measurements."], "members": [{"member": "a B step (with a triangular microfacet) of Ti(0001)", "note": "Its own record lists a doubt.", "PBEsol": -0.303, "RPBE": -0.314}, {"member": "an A step (with a square microfacet) of Ti(0001)", "note": "Its own record lists a doubt.", "PBEsol": -0.381, "r²SCAN+rVV10": -0.559, "RPBE": -0.373}], "agreement": {"margin": 0.02, "all methods": {"on_each_member's_sign": {"agree": 2, "disagree": 0}, "on_each_pair's_order": {"agree": 1, "disagree": 0}}, "RPBE against PBEsol": {"on_each_member's_sign": {"agree": 2, "disagree": 0}, "on_each_pair's_order": {"agree": 1, "disagree": 0}, "mean_difference": -0.0015, "mean_absolute_difference_as_percent_of_the_mean_size": 2.8, "mean_absolute_difference_in_changes_between_members_as_percent_of_their_mean_size": 24.4}}}, {"quantity": "adsorption energy at the step's foot, in eV", "methods_and_checks": ["Plane-wave PAW in the DFT code. Sites and paths were searched on a learned potential that was corrected to each member's first method, and were converged in every semilocal one, while any hybrid's values are single points. The steps lie only four to six rows apart, and wider terraces weren't tried. That, the slab's thinness and its k-mesh can each move a small value by a large part of itself. An adsorption energy is from the clean slab and the free atom, and is negative where the atom binds. Against 26 measured adsorption energies of metal atoms, nearly all on metals, r²SCAN+rVV10's median error is 26% (0.53 eV; always guessing the measured median gives 15%), and it binds too strongly in 21. That misses our mark of 10%."], "members": [{"member": "a B step (with a triangular microfacet) of Ti(0001)", "note": "Its own record lists a doubt.", "PBEsol": -2.191, "r²SCAN+rVV10": -2.242, "RPBE": -1.455}, {"member": "an A step (with a square microfacet) of Ti(0001)", "note": "Its own record lists a doubt.", "PBEsol": -2.243, "r²SCAN+rVV10": -2.325, "RPBE": -1.524}], "agreement": {"margin": 0.02, "all methods": {"on_each_member's_sign": {"agree": 2, "disagree": 0}, "on_each_pair's_order": {"agree": 1, "disagree": 0}}, "r²SCAN+rVV10 against PBEsol": {"on_each_member's_sign": {"agree": 2, "disagree": 0}, "on_each_pair's_order": {"agree": 1, "disagree": 0}, "mean_difference": -0.0665, "mean_absolute_difference_as_percent_of_the_mean_size": 3.0, "mean_absolute_difference_in_changes_between_members_as_percent_of_their_mean_size": 59.6}, "RPBE against PBEsol": {"on_each_member's_sign": {"agree": 2, "disagree": 0}, "on_each_pair's_order": {"agree": 1, "disagree": 0}, "mean_difference": 0.727, "mean_absolute_difference_as_percent_of_the_mean_size": 32.8, "mean_absolute_difference_in_changes_between_members_as_percent_of_their_mean_size": 32.7}}}]}